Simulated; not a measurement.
{"series": "A molecule breaks one of a surface atom's bonds (the proton's relay: none; the surface: α-cristobalite SiO₂(101) with 4.9 single silanols per nm²; the site: 1; the bond: to *O (a back bond); the atom's end groups: (OH); the atom's bonds to the solid: 3)", "what_changes": "the etchant", "about": "These values are gathered from the members' own records, and the series may have further members that aren't given here. A pair of members is compared in the methods that have both. The methods disagree on it if two put it in opposite orders, each by more than any stated margin, and it's otherwise too close to tell if one is within that margin. Signs are counted likewise. A percentage is null where the mean size is within the margin. Agreement between methods doesn't show that they're right.", "quantities": [{"quantity": "the barrier from the lowest earlier minimum on the surface to the saddle, in eV", "methods_and_checks": ["Plane-wave PAW DFT on slabs in the DFT code, with no zero-point terms. A learned potential proposed the structures, r²SCAN+rVV10 converged them, and any other method is a single point on those. Where 17 saddles from the same search were set against experiments, mostly for small molecules on silicon and metals, r²SCAN+rVV10's energy from the gas was off by 0.38 eV on average (70% of their mean size), and too low in 16. Against seven measured activation energies of eliminations from silanes, halodisilanes and germanes in the gas, r²SCAN+rVV10 with zero-point terms was off by 0.18 eV on average (8%), and missed our mark on the changes between like reactions (0.28 eV off, or about 100% of their mean size). On those molecules ωB97M-V (7%) and CCSD(T) (5%) met our marks. The highest step of one atom's removal didn't predict the measured activation energies of eight whole etches of Si and SiO₂, and missed our mark. Three of those, all by halogens or their atoms, had a stage for which no path to a stable product was found, and the other five were off by 0.8 eV on average (about 80%). RPBE has no dispersion term, so can put a state that dispersion binds, as it does a large adsorbed molecule, far too high. The methods' agreement is therefore also counted without it. A value “on a cluster” is a hybrid's on the slab, corrected to the named method on a cluster that is cut from it, and so isn't independent of that hybrid's."], "members": [{"member": "HCl", "r²SCAN+rVV10": 1.34, "CCSD(T) on a cluster": 1.4, "HSE06-D3(BJ)": 1.35, "rev-vdW-DF2": 1.34, "RPBE": 1.45, "ωB97M-V": 1.29}, {"member": "HF", "note": "Its own record lists a doubt.", "r²SCAN+rVV10": 1.37, "CCSD(T) on a cluster": 1.51, "HSE06-D3(BJ)": 1.43, "rev-vdW-DF2": 1.33, "RPBE": 1.36, "ωB97M-V": 1.41}, {"member": "H₂O", "r²SCAN+rVV10": 1.67, "CCSD(T) on a cluster": 1.85, "HSE06-D3(BJ)": 1.76, "rev-vdW-DF2": 1.63, "RPBE": 1.83, "ωB97M-V": 1.75}], "agreement": {"margin": 0.03, "all methods but CCSD(T) on a cluster and RPBE": {"on_each_member's_sign": {"agree": 3, "disagree": 0}, "on_each_pair's_order": {"agree": 2, "disagree": 0, "too_close_to_tell": 1}}, "all methods": {"on_each_member's_sign": {"agree": 3, "disagree": 0}, "on_each_pair's_order": {"agree": 2, "disagree": 1}}, "HSE06-D3(BJ) against r²SCAN+rVV10": {"on_each_member's_sign": {"agree": 3, "disagree": 0}, "on_each_pair's_order": {"agree": 2, "disagree": 0, "too_close_to_tell": 1}, "mean_difference": 0.0533, "mean_absolute_difference_as_percent_of_the_mean_size": 3.7, "mean_absolute_difference_in_changes_between_members_as_percent_of_their_mean_size": 24.2}, "rev-vdW-DF2 against r²SCAN+rVV10": {"on_each_member's_sign": {"agree": 3, "disagree": 0}, "on_each_pair's_order": {"agree": 2, "disagree": 0, "too_close_to_tell": 1}, "mean_difference": -0.0267, "mean_absolute_difference_as_percent_of_the_mean_size": 1.8, "mean_absolute_difference_in_changes_between_members_as_percent_of_their_mean_size": 12.1}, "ωB97M-V against r²SCAN+rVV10": {"on_each_member's_sign": {"agree": 3, "disagree": 0}, "on_each_pair's_order": {"agree": 2, "disagree": 0, "too_close_to_tell": 1}, "mean_difference": 0.0233, "mean_absolute_difference_as_percent_of_the_mean_size": 3.9, "mean_absolute_difference_in_changes_between_members_as_percent_of_their_mean_size": 39.4}, "CCSD(T) on a cluster against r²SCAN+rVV10": {"on_each_member's_sign": {"agree": 3, "disagree": 0}, "on_each_pair's_order": {"agree": 2, "disagree": 0, "too_close_to_tell": 1}, "mean_difference": 0.127, "mean_absolute_difference_as_percent_of_the_mean_size": 8.7, "mean_absolute_difference_in_changes_between_members_as_percent_of_their_mean_size": 36.4}, "RPBE against r²SCAN+rVV10": {"on_each_member's_sign": {"agree": 3, "disagree": 0}, "on_each_pair's_order": {"agree": 2, "disagree": 0, "too_close_to_tell": 1}, "mean_difference": 0.0867, "mean_absolute_difference_as_percent_of_the_mean_size": 6.4, "mean_absolute_difference_in_changes_between_members_as_percent_of_their_mean_size": 51.5}}}, {"quantity": "the largest rise on the whole way from the reactants to the products, any desorption included, in eV", "methods_and_checks": ["Plane-wave PAW DFT on slabs in the DFT code, with no zero-point terms. A learned potential proposed the structures, r²SCAN+rVV10 converged them, and any other method is a single point on those. Where 17 saddles from the same search were set against experiments, mostly for small molecules on silicon and metals, r²SCAN+rVV10's energy from the gas was off by 0.38 eV on average (70% of their mean size), and too low in 16. Against seven measured activation energies of eliminations from silanes, halodisilanes and germanes in the gas, r²SCAN+rVV10 with zero-point terms was off by 0.18 eV on average (8%), and missed our mark on the changes between like reactions (0.28 eV off, or about 100% of their mean size). On those molecules ωB97M-V (7%) and CCSD(T) (5%) met our marks. The highest step of one atom's removal didn't predict the measured activation energies of eight whole etches of Si and SiO₂, and missed our mark. Three of those, all by halogens or their atoms, had a stage for which no path to a stable product was found, and the other five were off by 0.8 eV on average (about 80%). RPBE has no dispersion term, so can put a state that dispersion binds, as it does a large adsorbed molecule, far too high. The methods' agreement is therefore also counted without it. A value “on a cluster” is a hybrid's on the slab, corrected to the named method on a cluster that is cut from it, and so isn't independent of that hybrid's."], "members": [{"member": "HCl", "r²SCAN+rVV10": 1.34, "CCSD(T) on a cluster": 1.4, "HSE06-D3(BJ)": 1.35, "rev-vdW-DF2": 1.34, "RPBE": 1.55, "ωB97M-V": 1.29}, {"member": "HF", "note": "Its own record lists a doubt.", "r²SCAN+rVV10": 1.37, "CCSD(T) on a cluster": 1.51, "HSE06-D3(BJ)": 1.43, "rev-vdW-DF2": 1.33, "RPBE": 1.36, "ωB97M-V": 1.41}, {"member": "H₂O", "r²SCAN+rVV10": 1.67, "CCSD(T) on a cluster": 1.85, "HSE06-D3(BJ)": 1.76, "rev-vdW-DF2": 1.63, "RPBE": 1.83, "ωB97M-V": 1.75}], "agreement": {"margin": 0.03, "all methods but CCSD(T) on a cluster and RPBE": {"on_each_member's_sign": {"agree": 3, "disagree": 0}, "on_each_pair's_order": {"agree": 2, "disagree": 0, "too_close_to_tell": 1}}, "all methods": {"on_each_member's_sign": {"agree": 3, "disagree": 0}, "on_each_pair's_order": {"agree": 2, "disagree": 1}}, "HSE06-D3(BJ) against r²SCAN+rVV10": {"on_each_member's_sign": {"agree": 3, "disagree": 0}, "on_each_pair's_order": {"agree": 2, "disagree": 0, "too_close_to_tell": 1}, "mean_difference": 0.0533, "mean_absolute_difference_as_percent_of_the_mean_size": 3.7, "mean_absolute_difference_in_changes_between_members_as_percent_of_their_mean_size": 24.2}, "rev-vdW-DF2 against r²SCAN+rVV10": {"on_each_member's_sign": {"agree": 3, "disagree": 0}, "on_each_pair's_order": {"agree": 2, "disagree": 0, "too_close_to_tell": 1}, "mean_difference": -0.0267, "mean_absolute_difference_as_percent_of_the_mean_size": 1.8, "mean_absolute_difference_in_changes_between_members_as_percent_of_their_mean_size": 12.1}, "ωB97M-V against r²SCAN+rVV10": {"on_each_member's_sign": {"agree": 3, "disagree": 0}, "on_each_pair's_order": {"agree": 2, "disagree": 0, "too_close_to_tell": 1}, "mean_difference": 0.0233, "mean_absolute_difference_as_percent_of_the_mean_size": 3.9, "mean_absolute_difference_in_changes_between_members_as_percent_of_their_mean_size": 39.4}, "CCSD(T) on a cluster against r²SCAN+rVV10": {"on_each_member's_sign": {"agree": 3, "disagree": 0}, "on_each_pair's_order": {"agree": 2, "disagree": 0, "too_close_to_tell": 1}, "mean_difference": 0.127, "mean_absolute_difference_as_percent_of_the_mean_size": 8.7, "mean_absolute_difference_in_changes_between_members_as_percent_of_their_mean_size": 36.4}, "RPBE against r²SCAN+rVV10": {"on_each_member's_sign": {"agree": 3, "disagree": 0}, "on_each_pair's_order": {"agree": 2, "disagree": 0, "too_close_to_tell": 1}, "mean_difference": 0.12, "mean_absolute_difference_as_percent_of_the_mean_size": 8.7, "mean_absolute_difference_in_changes_between_members_as_percent_of_their_mean_size": 66.7}}}, {"quantity": "the saddle's energy from the gas, in eV", "methods_and_checks": ["Plane-wave PAW DFT on slabs in the DFT code, with no zero-point terms. A learned potential proposed the structures, r²SCAN+rVV10 converged them, and any other method is a single point on those. Where 17 saddles from the same search were set against experiments, mostly for small molecules on silicon and metals, r²SCAN+rVV10's energy from the gas was off by 0.38 eV on average (70% of their mean size), and too low in 16. Against seven measured activation energies of eliminations from silanes, halodisilanes and germanes in the gas, r²SCAN+rVV10 with zero-point terms was off by 0.18 eV on average (8%), and missed our mark on the changes between like reactions (0.28 eV off, or about 100% of their mean size). On those molecules ωB97M-V (7%) and CCSD(T) (5%) met our marks. The highest step of one atom's removal didn't predict the measured activation energies of eight whole etches of Si and SiO₂, and missed our mark. Three of those, all by halogens or their atoms, had a stage for which no path to a stable product was found, and the other five were off by 0.8 eV on average (about 80%). RPBE has no dispersion term, so can put a state that dispersion binds, as it does a large adsorbed molecule, far too high. The methods' agreement is therefore also counted without it. A value “on a cluster” is a hybrid's on the slab, corrected to the named method on a cluster that is cut from it, and so isn't independent of that hybrid's."], "members": [{"member": "HCl", "r²SCAN+rVV10": 0.91, "CCSD(T) on a cluster": 1.08, "HSE06-D3(BJ)": 0.9, "rev-vdW-DF2": 0.94, "RPBE": 1.32, "ωB97M-V": 0.96}, {"member": "HF", "note": "Its own record lists a doubt.", "r²SCAN+rVV10": 0.65, "CCSD(T) on a cluster": 0.89, "HSE06-D3(BJ)": 0.76, "rev-vdW-DF2": 0.68, "RPBE": 0.96, "ωB97M-V": 0.78}, {"member": "H₂O", "r²SCAN+rVV10": 0.95, "CCSD(T) on a cluster": 1.19, "HSE06-D3(BJ)": 1.05, "rev-vdW-DF2": 0.95, "RPBE": 1.44, "ωB97M-V": 1.09}], "agreement": {"margin": 0.03, "all methods but CCSD(T) on a cluster and RPBE": {"on_each_member's_sign": {"agree": 3, "disagree": 0}, "on_each_pair's_order": {"agree": 2, "disagree": 0, "too_close_to_tell": 1}}, "all methods": {"on_each_member's_sign": {"agree": 3, "disagree": 0}, "on_each_pair's_order": {"agree": 2, "disagree": 0, "too_close_to_tell": 1}}, "HSE06-D3(BJ) against r²SCAN+rVV10": {"on_each_member's_sign": {"agree": 3, "disagree": 0}, "on_each_pair's_order": {"agree": 3, "disagree": 0}, "mean_difference": 0.0667, "mean_absolute_difference_as_percent_of_the_mean_size": 8.8, "mean_absolute_difference_in_changes_between_members_as_percent_of_their_mean_size": 40.0}, "rev-vdW-DF2 against r²SCAN+rVV10": {"on_each_member's_sign": {"agree": 3, "disagree": 0}, "on_each_pair's_order": {"agree": 2, "disagree": 0, "too_close_to_tell": 1}, "mean_difference": 0.02, "mean_absolute_difference_as_percent_of_the_mean_size": 2.4, "mean_absolute_difference_in_changes_between_members_as_percent_of_their_mean_size": 10.0}, "ωB97M-V against r²SCAN+rVV10": {"on_each_member's_sign": {"agree": 3, "disagree": 0}, "on_each_pair's_order": {"agree": 3, "disagree": 0}, "mean_difference": 0.107, "mean_absolute_difference_as_percent_of_the_mean_size": 12.7, "mean_absolute_difference_in_changes_between_members_as_percent_of_their_mean_size": 30.0}, "CCSD(T) on a cluster against r²SCAN+rVV10": {"on_each_member's_sign": {"agree": 3, "disagree": 0}, "on_each_pair's_order": {"agree": 3, "disagree": 0}, "mean_difference": 0.217, "mean_absolute_difference_as_percent_of_the_mean_size": 25.9, "mean_absolute_difference_in_changes_between_members_as_percent_of_their_mean_size": 23.3}, "RPBE against r²SCAN+rVV10": {"on_each_member's_sign": {"agree": 3, "disagree": 0}, "on_each_pair's_order": {"agree": 3, "disagree": 0}, "mean_difference": 0.403, "mean_absolute_difference_as_percent_of_the_mean_size": 48.2, "mean_absolute_difference_in_changes_between_members_as_percent_of_their_mean_size": 60.0}}}, {"quantity": "the adsorption energy, in eV", "methods_and_checks": ["Plane-wave PAW DFT on slabs in the DFT code, with no zero-point terms. A learned potential proposed the structures, r²SCAN+rVV10 converged them, and any other method is a single point on those. Where 17 saddles from the same search were set against experiments, mostly for small molecules on silicon and metals, r²SCAN+rVV10's energy from the gas was off by 0.38 eV on average (70% of their mean size), and too low in 16. Against seven measured activation energies of eliminations from silanes, halodisilanes and germanes in the gas, r²SCAN+rVV10 with zero-point terms was off by 0.18 eV on average (8%), and missed our mark on the changes between like reactions (0.28 eV off, or about 100% of their mean size). On those molecules ωB97M-V (7%) and CCSD(T) (5%) met our marks. The highest step of one atom's removal didn't predict the measured activation energies of eight whole etches of Si and SiO₂, and missed our mark. Three of those, all by halogens or their atoms, had a stage for which no path to a stable product was found, and the other five were off by 0.8 eV on average (about 80%). RPBE has no dispersion term, so can put a state that dispersion binds, as it does a large adsorbed molecule, far too high. The methods' agreement is therefore also counted without it. A value “on a cluster” is a hybrid's on the slab, corrected to the named method on a cluster that is cut from it, and so isn't independent of that hybrid's."], "members": [{"member": "HCl", "r²SCAN+rVV10": -0.43, "CCSD(T) on a cluster": -0.31, "HSE06-D3(BJ)": -0.44, "rev-vdW-DF2": -0.4, "RPBE": -0.13, "ωB97M-V": -0.33}, {"member": "HF", "note": "Its own record lists a doubt.", "r²SCAN+rVV10": -0.72, "CCSD(T) on a cluster": -0.62, "HSE06-D3(BJ)": -0.67, "rev-vdW-DF2": -0.65, "RPBE": -0.4, "ωB97M-V": -0.63}, {"member": "H₂O", "r²SCAN+rVV10": -0.73, "CCSD(T) on a cluster": -0.66, "HSE06-D3(BJ)": -0.71, "rev-vdW-DF2": -0.68, "RPBE": -0.39, "ωB97M-V": -0.66}], "agreement": {"margin": 0.03, "all methods but CCSD(T) on a cluster and RPBE": {"on_each_member's_sign": {"agree": 3, "disagree": 0}, "on_each_pair's_order": {"agree": 2, "disagree": 0, "too_close_to_tell": 1}}, "all methods": {"on_each_member's_sign": {"agree": 3, "disagree": 0}, "on_each_pair's_order": {"agree": 2, "disagree": 0, "too_close_to_tell": 1}}, "HSE06-D3(BJ) against r²SCAN+rVV10": {"on_each_member's_sign": {"agree": 3, "disagree": 0}, "on_each_pair's_order": {"agree": 2, "disagree": 0, "too_close_to_tell": 1}, "mean_difference": 0.02, "mean_absolute_difference_as_percent_of_the_mean_size": 4.3, "mean_absolute_difference_in_changes_between_members_as_percent_of_their_mean_size": 20.0}, "rev-vdW-DF2 against r²SCAN+rVV10": {"on_each_member's_sign": {"agree": 3, "disagree": 0}, "on_each_pair's_order": {"agree": 2, "disagree": 0, "too_close_to_tell": 1}, "mean_difference": 0.05, "mean_absolute_difference_as_percent_of_the_mean_size": 8.0, "mean_absolute_difference_in_changes_between_members_as_percent_of_their_mean_size": 13.3}, "ωB97M-V against r²SCAN+rVV10": {"on_each_member's_sign": {"agree": 3, "disagree": 0}, "on_each_pair's_order": {"agree": 2, "disagree": 0, "too_close_to_tell": 1}, "mean_difference": 0.0867, "mean_absolute_difference_as_percent_of_the_mean_size": 13.8, "mean_absolute_difference_in_changes_between_members_as_percent_of_their_mean_size": 10.0}, "CCSD(T) on a cluster against r²SCAN+rVV10": {"on_each_member's_sign": {"agree": 3, "disagree": 0}, "on_each_pair's_order": {"agree": 2, "disagree": 0, "too_close_to_tell": 1}, "mean_difference": 0.0967, "mean_absolute_difference_as_percent_of_the_mean_size": 15.4, "mean_absolute_difference_in_changes_between_members_as_percent_of_their_mean_size": 16.7}, "RPBE against r²SCAN+rVV10": {"on_each_member's_sign": {"agree": 3, "disagree": 0}, "on_each_pair's_order": {"agree": 2, "disagree": 0, "too_close_to_tell": 1}, "mean_difference": 0.32, "mean_absolute_difference_as_percent_of_the_mean_size": 51.1, "mean_absolute_difference_in_changes_between_members_as_percent_of_their_mean_size": 13.3}}}, {"quantity": "the reaction energy, in eV", "methods_and_checks": ["Plane-wave PAW DFT on slabs in the DFT code, with no zero-point terms. A learned potential proposed the structures, r²SCAN+rVV10 converged them, and any other method is a single point on those. Where 17 saddles from the same search were set against experiments, mostly for small molecules on silicon and metals, r²SCAN+rVV10's energy from the gas was off by 0.38 eV on average (70% of their mean size), and too low in 16. Against seven measured activation energies of eliminations from silanes, halodisilanes and germanes in the gas, r²SCAN+rVV10 with zero-point terms was off by 0.18 eV on average (8%), and missed our mark on the changes between like reactions (0.28 eV off, or about 100% of their mean size). On those molecules ωB97M-V (7%) and CCSD(T) (5%) met our marks. The highest step of one atom's removal didn't predict the measured activation energies of eight whole etches of Si and SiO₂, and missed our mark. Three of those, all by halogens or their atoms, had a stage for which no path to a stable product was found, and the other five were off by 0.8 eV on average (about 80%). RPBE has no dispersion term, so can put a state that dispersion binds, as it does a large adsorbed molecule, far too high. The methods' agreement is therefore also counted without it. A value “on a cluster” is a hybrid's on the slab, corrected to the named method on a cluster that is cut from it, and so isn't independent of that hybrid's."], "members": [{"member": "HCl", "note": "It's to the lowest product found, which is at another bond or site than the path. The path's own is +0.82 eV in r²SCAN+rVV10.", "r²SCAN+rVV10": 0.02, "CCSD(T) on a cluster": 0.14, "HSE06-D3(BJ)": 0.03, "rev-vdW-DF2": 0.09, "RPBE": 0.43, "ωB97M-V": 0.04}, {"member": "HF", "note": "Its own record lists a doubt. It's to the lowest product found, which is at another bond or site than the path. The path's own is +0.06 eV in r²SCAN+rVV10. ", "r²SCAN+rVV10": -0.53, "CCSD(T) on a cluster": -0.42, "HSE06-D3(BJ)": -0.38, "rev-vdW-DF2": -0.42, "RPBE": -0.14, "ωB97M-V": -0.46}, {"member": "H₂O", "note": "It's to the lowest product found, which is at another bond or site than the path. The path's own is +0.30 eV in r²SCAN+rVV10.", "r²SCAN+rVV10": -0.16, "CCSD(T) on a cluster": -0.05, "HSE06-D3(BJ)": -0.05, "rev-vdW-DF2": -0.06, "RPBE": 0.31, "ωB97M-V": -0.12}], "agreement": {"margin": 0.03, "all methods but CCSD(T) on a cluster and RPBE": {"on_each_member's_sign": {"agree": 2, "disagree": 0, "too_close_to_tell": 1}, "on_each_pair's_order": {"agree": 3, "disagree": 0}}, "all methods": {"on_each_member's_sign": {"agree": 1, "disagree": 1, "too_close_to_tell": 1}, "on_each_pair's_order": {"agree": 3, "disagree": 0}}, "HSE06-D3(BJ) against r²SCAN+rVV10": {"on_each_member's_sign": {"agree": 2, "disagree": 0, "too_close_to_tell": 1}, "on_each_pair's_order": {"agree": 3, "disagree": 0}, "mean_difference": 0.09, "mean_absolute_difference_as_percent_of_the_mean_size": 38.0, "mean_absolute_difference_in_changes_between_members_as_percent_of_their_mean_size": 25.5}, "rev-vdW-DF2 against r²SCAN+rVV10": {"on_each_member's_sign": {"agree": 2, "disagree": 0, "too_close_to_tell": 1}, "on_each_pair's_order": {"agree": 3, "disagree": 0}, "mean_difference": 0.0933, "mean_absolute_difference_as_percent_of_the_mean_size": 39.4, "mean_absolute_difference_in_changes_between_members_as_percent_of_their_mean_size": 7.3}, "ωB97M-V against r²SCAN+rVV10": {"on_each_member's_sign": {"agree": 2, "disagree": 0, "too_close_to_tell": 1}, "on_each_pair's_order": {"agree": 3, "disagree": 0}, "mean_difference": 0.0433, "mean_absolute_difference_as_percent_of_the_mean_size": 18.3, "mean_absolute_difference_in_changes_between_members_as_percent_of_their_mean_size": 9.1}, "CCSD(T) on a cluster against r²SCAN+rVV10": {"on_each_member's_sign": {"agree": 2, "disagree": 0, "too_close_to_tell": 1}, "on_each_pair's_order": {"agree": 3, "disagree": 0}, "mean_difference": 0.113, "mean_absolute_difference_as_percent_of_the_mean_size": 47.9, "mean_absolute_difference_in_changes_between_members_as_percent_of_their_mean_size": 1.8}, "RPBE against r²SCAN+rVV10": {"on_each_member's_sign": {"agree": 1, "disagree": 1, "too_close_to_tell": 1}, "on_each_pair's_order": {"agree": 3, "disagree": 0}, "mean_difference": 0.423, "mean_absolute_difference_as_percent_of_the_mean_size": 178.9, "mean_absolute_difference_in_changes_between_members_as_percent_of_their_mean_size": 14.5}}}]}